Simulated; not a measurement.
{"material": "amorphous Ti₀.₆Hf₀.₄O₂ on GaSb", "family": "amorphous insulators on silicon, germanium and other cubic channels", "design": {"channel": "GaSb", "host": "Ti", "guest": "Hf", "share": 0.4, "nitrogen": 0}, "what": "one cell of amorphous Ti₀.₆Hf₀.₄O₂", "formula": "Hf14Ti21O70", "method": "Quenched from the melt with the learned potential PET-MAD, which also gave the vibrations, and relaxed with its cell in r²SCAN (our DFT code). The gap with vibrations is from one snapshot, so its difference from the gap at rest is noisy. A gap is at Γ. It passes over one filled level for every 20 anions, and up to as many empty ones that are spread over fewer than ten atoms. The optical permittivity is from r²SCAN in VASP.", "check_against_measurements": {"summary": "This method failed its check, against internal photoemission from one group on 12 channels and photoemission from seven groups on silicon. Between channels, a change in the insulator's conduction edge over the channel's valence edge was 0.68 eV off (root mean square), where 0.5 was allowed and predicting no change gives 0.70. A change of insulator was 0.69 eV off for electrons, against 0.64, and 0.87 for holes, against 0.92. Without silica, both were about twice as far off as predicting no change. Against internal photoemission, the conduction edges of insulators other than silica lay 0.5 eV too low on silicon, on average, and 0.5 eV too high on germanium. Barriers for holes were 0.7 eV too high on average, and Al₂O₃'s and HfO₂'s on silicon 0.9 to 2.3 eV too high. Nine of the alloy channels weren't compared, SiGe among them. The channel's gap, which the barrier for electrons subtracts, is unchecked, as are the density, the permittivity and the bonds.", "properties": {}}, "caveats": ["By our own rule, a cell is partly crystallised if its cations' strongest Bragg peak is over half a perfect crystal's. Glassy ones have 0.15 to 0.4 of it, and some lie between.", "The hybrid's gaps of these glasses can miss those of real films by about 2 eV either way. Silica's is 9.9 eV against a measured 8.9 (Afanas'ev and Stesmans, 2000)."], "quench_ps": 14.1, "partly_crystallised": false, "density_g_cm3": 5.791, "optical_permittivity_zz": 4.647, "gap_ev": {"r2scan": 3.595, "hse06": 4.82, "dielectric_dependent_pbe0": 5.25, "dielectric_dependent_pbe0_with_vibrations": 5.041}, "cations": {"Hf": {"anions_around": 6.357, "median_bond_angstrom": 2.103}, "Ti": {"anions_around": 5.524, "median_bond_angstrom": 1.944}}, "largest_force_left_ev_angstrom": 0.029, "structure_from_learned_potential": {"lattice_angstrom": [[10.995, 0.0, 0.0], [0.0, 10.995, 0.0], [0.0, 0.0, 10.995]], "sites_fractional": [["O", 0.5139, 0.1863, 0.2164], ["Hf", 0.2782, 0.0706, 0.8908], ["Ti", 0.8989, 0.2147, 0.381], ["O", 0.2323, 0.2894, 0.9453], ["Hf", 0.3872, 0.3615, 0.8638], ["O", 0.8095, 0.552, 0.6489], ["O", 0.8609, 0.1648, 0.5369], ["Hf", 0.7294, 0.0266, 0.4953], ["O", 0.6892, 0.2922, 0.0946], ["O", 0.3462, 0.7406, 0.062], ["Ti", 0.8152, 0.4709, 0.3349], ["O", 0.2714, 0.675, 0.6582], ["O", 0.8737, 0.7299, 0.5094], ["Ti", 0.4672, 0.857, 0.0664], ["O", 0.7922, 0.5144, 0.0937], ["O", 0.5829, 0.5928, 0.5936], ["O", 0.0313, 0.231, 0.0922], ["O", 0.6972, 0.0109, 0.0905], ["O", 0.2487, 0.4909, 0.1438], ["Ti", 0.7116, 0.7053, 0.5836], ["O", 0.9906, 0.8226, 0.3495], ["O", 0.0952, 0.4888, 0.5824], ["Ti", 0.4341, 0.1899, 0.361], ["O", 0.7818, 0.3374, 0.7194], ["O", 0.3016, 0.5269, 0.8986], ["O", 0.543, 0.5263, 0.0954], ["O", 0.17, 0.0557, 0.0355], ["Ti", 0.1412, 0.7792, 0.2846], ["O", 0.9105, 0.955, 0.5479], ["O", 0.0217, 0.7301, 0.6932], ["O", 0.0217, 0.463, 0.0507], ["Ti", 0.7629, 0.1822, 0.7848], ["Ti", 0.1636, 0.3436, 0.0801], ["Ti", 0.6503, 0.4485, 0.688], ["O", 0.3892, 0.0232, 0.6411], ["O", 0.3041, 0.0837, 0.3566], ["O", 0.6318, 0.1585, 0.8741], ["O", 0.8763, 0.3308, 0.2516], ["Ti", 0.552, 0.4957, 0.4329], ["O", 0.2383, 0.6373, 0.3377], ["Ti", 0.5448, 0.8305, 0.3769], ["O", 0.5022, 0.6756, 0.3794], ["O", 0.1995, 0.9159, 0.2372], ["O", 0.5508, 0.1058, 0.451], ["O", 0.6656, 0.1065, 0.6514], ["O", 0.0326, 0.2841, 0.6497], ["Ti", 0.9482, 0.426, 0.6318], ["Hf", 0.5757, 0.1418, 0.0439], ["O", 0.4379, 0.384, 0.3033], ["O", 0.3751, 0.2579, 0.5216], ["Ti", 0.2857, 0.4655, 0.3215], ["Hf", 0.9928, 0.079, 0.9542], ["O", 0.8484, 0.6661, 0.9319], ["O", 0.6545, 0.4258, 0.3007], ["Ti", 0.5528, 0.3777, 0.1609], ["Ti", 0.0113, 0.8259, 0.5367], ["O", 0.1742, 0.1467, 0.5591], ["Hf", 0.49, 0.1744, 0.6419], ["O", 0.2653, 0.3926, 0.7079], ["O", 0.6099, 0.3794, 0.5266], ["Ti", 0.2017, 0.3185, 0.5668], ["Ti", 0.2405, 0.6263, 0.0288], ["O", 0.3859, 0.1858, 0.8007], ["O", 0.118, 0.9338, 0.6454], ["O", 0.5227, 0.3479, 0.7343], ["Ti", 0.8083, 0.9607, 0.1928], ["Hf", 0.1748, 0.5536, 0.7469], ["O", 0.4705, 0.3067, 0.0176], ["O", 0.186, 0.3712, 0.4041], ["Hf", 0.3318, 0.6906, 0.4897], ["O", 0.7291, 0.8764, 0.3371], ["O", 0.7611, 0.7591, 0.7277], ["Ti", 0.8385, 0.7337, 0.3358], ["Hf", 0.9433, 0.6317, 0.0873], ["O", 0.1131, 0.1105, 0.8137], ["Hf", 0.2693, 0.9889, 0.5205], ["Hf", 0.8711, 0.341, 0.0693], ["Hf", 0.1505, 0.0964, 0.2146], ["O", 0.1801, 0.817, 0.4668], ["O", 0.4363, 0.0161, 0.0052], ["O", 0.88, 0.3948, 0.4661], ["O", 0.6413, 0.854, 0.5332], ["Hf", 0.0117, 0.0953, 0.6476], ["O", 0.7251, 0.6147, 0.3984], ["O", 0.2414, 0.2549, 0.1969], ["Ti", 0.1227, 0.8335, 0.8103], ["O", 0.2683, 0.898, 0.8455], ["O", 0.6338, 0.5299, 0.8379], ["O", 0.9513, 0.0137, 0.1333], ["O", 0.5883, 0.775, 0.9975], ["Hf", 0.664, 0.6112, 0.9893], ["O", 0.8858, 0.0656, 0.7802], ["O", 0.0121, 0.8979, 0.9034], ["O", 0.1355, 0.6783, 0.8949], ["O", 0.0373, 0.1422, 0.3512], ["O", 0.4038, 0.8632, 0.4616], ["O", 0.503, 0.8803, 0.2235], ["O", 0.8639, 0.221, 0.9332], ["Ti", 0.8865, 0.6532, 0.7686], ["O", 0.3771, 0.5105, 0.4717], ["O", 0.9882, 0.5064, 0.7835], ["O", 0.7917, 0.0943, 0.3259], ["O", 0.8411, 0.7797, 0.1634], ["O", 0.9255, 0.5908, 0.277], ["O", 0.1096, 0.6988, 0.1335]]}, "structure_after_r2scan": {"lattice_angstrom": [[10.893, 0.177, -0.076], [0.177, 11.024, 0.047], [-0.076, 0.047, 11.046]], "sites_fractional": [["O", 0.513, 0.1836, 0.216], ["Hf", 0.2812, 0.0705, 0.8909], ["Ti", 0.8981, 0.21, 0.3789], ["O", 0.236, 0.2832, 0.9474], ["Hf", 0.3875, 0.3573, 0.8615], ["O", 0.8065, 0.556, 0.6523], ["O", 0.8603, 0.1677, 0.5349], ["Hf", 0.7278, 0.0283, 0.4956], ["O", 0.6913, 0.2883, 0.0995], ["O", 0.345, 0.7355, 0.0621], ["Ti", 0.8172, 0.4715, 0.3361], ["O", 0.2739, 0.6702, 0.6562], ["O", 0.8745, 0.7311, 0.51], ["Ti", 0.4603, 0.8565, 0.0645], ["O", 0.7903, 0.5141, 0.0921], ["O", 0.5785, 0.5992, 0.5906], ["O", 0.0347, 0.2296, 0.0938], ["O", 0.7066, 0.0096, 0.0895], ["O", 0.2495, 0.4876, 0.1466], ["Ti", 0.7102, 0.7068, 0.5831], ["O", 0.9873, 0.8254, 0.3511], ["O", 0.0906, 0.4915, 0.5823], ["Ti", 0.4291, 0.1911, 0.3572], ["O", 0.7804, 0.341, 0.7207], ["O", 0.2987, 0.5204, 0.8999], ["O", 0.5398, 0.5245, 0.0913], ["O", 0.1745, 0.0538, 0.0353], ["Ti", 0.1379, 0.779, 0.2839], ["O", 0.9085, 0.9558, 0.5514], ["O", 0.023, 0.7312, 0.6954], ["O", 0.0226, 0.4608, 0.0532], ["Ti", 0.7608, 0.1861, 0.7869], ["Ti", 0.1671, 0.3405, 0.0809], ["Ti", 0.6452, 0.452, 0.6874], ["O", 0.3922, 0.0222, 0.6381], ["O", 0.304, 0.081, 0.3578], ["O", 0.6321, 0.1592, 0.8775], ["O", 0.8805, 0.3307, 0.2537], ["Ti", 0.5529, 0.4975, 0.4279], ["O", 0.2364, 0.6383, 0.3399], ["Ti", 0.5431, 0.8301, 0.3721], ["O", 0.5019, 0.6758, 0.3718], ["O", 0.2015, 0.9116, 0.237], ["O", 0.5511, 0.1092, 0.449], ["O", 0.6675, 0.1089, 0.6513], ["O", 0.0321, 0.286, 0.6508], ["Ti", 0.9454, 0.4293, 0.6335], ["Hf", 0.5785, 0.1392, 0.0468], ["O", 0.4386, 0.3823, 0.3029], ["O", 0.3719, 0.2593, 0.5192], ["Ti", 0.2838, 0.4672, 0.3224], ["Hf", 0.995, 0.0794, 0.9546], ["O", 0.8446, 0.6654, 0.9323], ["O", 0.6549, 0.43, 0.2978], ["Ti", 0.5518, 0.3766, 0.16], ["Ti", 0.0123, 0.8262, 0.5388], ["O", 0.1727, 0.147, 0.5589], ["Hf", 0.4879, 0.1737, 0.6403], ["O", 0.2623, 0.3905, 0.7071], ["O", 0.614, 0.3848, 0.5267], ["Ti", 0.1981, 0.3195, 0.5662], ["Ti", 0.2401, 0.6233, 0.0295], ["O", 0.3868, 0.1835, 0.7978], ["O", 0.1195, 0.9335, 0.6469], ["O", 0.522, 0.347, 0.7314], ["Ti", 0.817, 0.9575, 0.1947], ["Hf", 0.1737, 0.5554, 0.7457], ["O", 0.4724, 0.3067, 0.017], ["O", 0.183, 0.3752, 0.4036], ["Hf", 0.3349, 0.6909, 0.4905], ["O", 0.7268, 0.8734, 0.3321], ["O", 0.7591, 0.7636, 0.7263], ["Ti", 0.8383, 0.7327, 0.338], ["Hf", 0.9415, 0.6299, 0.0893], ["O", 0.1131, 0.1105, 0.8137], ["Hf", 0.2688, 0.9887, 0.5206], ["Hf", 0.8722, 0.3406, 0.0715], ["Hf", 0.1522, 0.0937, 0.2137], ["O", 0.1797, 0.818, 0.4677], ["O", 0.4394, 0.018, 0.0047], ["O", 0.8792, 0.3963, 0.4688], ["O", 0.641, 0.8569, 0.5279], ["Hf", 0.0113, 0.0977, 0.6483], ["O", 0.7277, 0.6151, 0.4002], ["O", 0.2453, 0.2499, 0.1993], ["Ti", 0.1251, 0.8364, 0.8117], ["O", 0.272, 0.8966, 0.8497], ["O", 0.6254, 0.5325, 0.8364], ["O", 0.959, 0.0146, 0.1358], ["O", 0.5865, 0.7769, 0.0003], ["Hf", 0.6584, 0.6099, 0.9873], ["O", 0.8862, 0.0691, 0.7804], ["O", 0.0128, 0.8994, 0.9048], ["O", 0.1371, 0.6799, 0.8943], ["O", 0.039, 0.1355, 0.3515], ["O", 0.4043, 0.8612, 0.4616], ["O", 0.4976, 0.8834, 0.2199], ["O", 0.8649, 0.2243, 0.934], ["Ti", 0.8864, 0.6569, 0.7717], ["O", 0.3795, 0.5107, 0.4688], ["O", 0.9895, 0.5082, 0.7849], ["O", 0.7936, 0.0896, 0.3269], ["O", 0.8455, 0.7804, 0.1636], ["O", 0.9255, 0.589, 0.2769], ["O", 0.1082, 0.6969, 0.1339]]}, "run_times": ["r²SCAN and HSE06 on the channel's crystal in our DFT code (8 atoms): 64 s on 16 vCPUs (AMD EPYC).", "melt, quench and vibrations of the glass with PET-MAD, 6 runs (105 atoms): 894 to 1,101 s each on 4 vCPUs (Intel Xeon).", "r²SCAN relaxation of the glass in our DFT code, 6 runs (105 atoms): 194 to 494 s each on 16 vCPUs (AMD EPYC).", "levels of the glass in our DFT code, once with HSE06 and twice with dielectric-dependent PBE0, 6 runs (105 atoms): 345 to 821 s each on 16 vCPUs (AMD EPYC, Intel Xeon).", "melt and quench of the insulator on the channel with PET-MAD, 10 runs (250 atoms): 486 to 1,178 s each on 16 vCPUs (AMD EPYC, Intel Xeon).", "r²SCAN relaxation of the stack in our DFT code, 10 runs (250 atoms): 453 to 1,025 s each on 16 vCPUs (AMD EPYC, Intel Xeon)."]}